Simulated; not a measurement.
{"formula": "YCo2RuC", "space_group": "P4/mmm", "property": "magnetic ground state among collinear orders", "method": {"name": "r²SCAN", "program": "dft", "known_error": "On metals of V to Ni other than oxides and halides in our tests, it told rightly whether a magnet has a net moment or is an antiferromagnet in 82 of 96, made strong magnets' net moments 14% too large on average, and gave moments to 13 of 22 that have no magnetic order. Its competing phases and elements may have used any of our builds. Put on one zero, their energies agreed within 0.13 meV per atom in nine of ten, but about one magnetic run in fifty ended in another state."}, "notes": ["The moments are spins alone, and a site's is that within a sphere whose radius is about 0.4 of its atom's shortest bond.", "r²SCAN puts the magnetic metals Cr, Fe and Co too low in energy beside many of their compounds, so one that has been made can seem unstable, most of all where that element is among its competing phases.", "Plain r²SCAN's moments in the antiferromagnetic metals that we tested were about right where the measured ones are large, but 1 to 2 μB too high where those are about 2 μB or less. Plain r²SCAN also gives moments, small or large, to many metals that have no magnetic order."], "caution": "Some of these results are doubtful; see the notes after them.", "structure": {"cell": {"a": 3.961, "c": 4.095}, "sites": [["Y", "1a", 0, 0, 0], ["Co", "2e", 0, 0.5, 0.5], ["Ru", "1c", 0.5, 0.5, 0], ["C", "1d", 0.5, 0.5, 0.5]], "relaxed_in": "r²SCAN", "starting_structure": "a calculated one from the Alexandria database"}, "values": {"magnetic_order": "antiferromagnetic", "kind_of_order_is_decided_in_this_method": true, "net_moment_μB_per_formula_unit": 0.0, "site_moments_μB": {"Co": [1.17, -1.17]}, "list_of_orders": [{"order": "the ground state's order (spins opposed in none of the Co–Co pairs at 2.80 Å, none of the other Co–Co pairs at 3.96 Å and all of the Co–Co pairs at 4.09 Å)", "energy_meV_per_magnetic_atom": -22}, {"order": "parallel spins", "energy_meV_per_magnetic_atom": 0}, {"order": "spins opposed in half of the Co–Co pairs at 2.80 Å, all of the other Co–Co pairs at 3.96 Å and none of the Co–Co pairs at 4.09 Å", "energy_meV_per_magnetic_atom": 41}, {"order": "spins opposed in all of the Co–Co pairs at 2.80 Å, none of the other Co–Co pairs at 3.96 Å and all of the Co–Co pairs at 4.09 Å", "energy_meV_per_magnetic_atom": 97}]}, "ground_state": {"method": "r²SCAN", "program": "dft", "energy_above_hull_meV_per_atom": 146}, "notes_on_the_results": {"notes": ["By their coarse meshes of k-points, the list's energies can be several meV off.", "Spins are parallel out to 3.96 Å, and opposed in all of the Co–Co pairs at 4.10 Å and in all at 4.96 Å. The spins form alternating (001) layers, 4.1 Å apart.", "This is the lowest state found from nine collinear starts. The list's distances and energies, per Co, are from rougher runs with fewer k-points, on the structure relaxed from parallel spins. With the two compared states relaxed and with the full k-points, this state lies 24 meV per Co below parallel spins. The list leaves out further states, from +54 up."]}}